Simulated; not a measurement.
{"material": "P-6m2 NbN(10-10) on P6/mmm SrAg₅(10-10)", "family": "joints between two conductors", "design": {"substrate": "SrAg5", "film": "NbN P-6m2", "fit": 1}, "method": "One abrupt interface between two stoichiometric slabs in vacuum, at 0 K, with the film strained to the substrate. Indices are on the axes of each space group's standard setting. Each crystal was relaxed beforehand in r²SCAN+rVV10 in VASP. The learned potential PET-MAD ranked its faces and endings, and with D3 chose the arrangement, and but for magnetic metals and some other magnets set the film's thinning and inner displacements and each slab's far face, which DFT holds as they are. r²SCAN+rVV10 in our DFT code (PAW, 480 eV, dipole correction) relaxed up to 6 Å on each side of the interface, and the same atoms of each slab alone, for up to three pairs of endings. The values are those of the pair with the highest work of separation less the cost of its two cuts, which is the potential's less what the bare slabs gain in DFT.", "check_against_measurements": {"summary": "The works were compared with published values for 30 pairs. The 6 pairs of solid elements, whose values rest on estimated surface energies, were 0.27 J/m² off (root mean square), but the 24 of a metal on a carbide, nitride or boride, mostly measured as liquid drops and then raised by 28% (the median by which the solid metals' calculated surface energies exceed their liquids' measured surface tensions), were 1.3 J/m² too high on average, and their differences hardly beat predicting none (1.15 against 1.26 J/m²). The work functions of 41 faces, nearly all of elements, were 0.31 eV off, and 0.11 eV too low on average. Works between other compounds, and the distance, are unchecked. About a fifth of the library was added after this comparison: most of its magnets, ordered alloys and semimetals, every crystal of over 24 atoms, and those with Pr, Nd or a noble gas.", "properties": {"work of separation": {"bar": "missed, with an error in a change of 1.18 J/m², against a bar of 0.45 and 1.44 for predicting no change", "least_change_taken_as_resolved": "1.45 J/m²"}, "contact potential": {"bar": "missed, with an error in a change of 0.41 eV, against a bar of 0.30 and 0.82 for predicting no change", "least_change_taken_as_resolved": "0.45 eV"}}}, "warnings": ["Nothing tests how far the two crystals would react in time, or whether this interface could be grown. Other faces, endings or oxygen contents can give very different values."], "substrate": {"formula": "SrAg5", "space_group": "P6/mmm", "lattice_lengths_A": [5.697, 5.697, 4.548], "face": "(10-10)", "cells_in_the_ending": 1, "outer_planes_before_relaxing": "SrAg, Ag at 1.6 Å, Ag₂ at 2.5 Å", "on_the_relaxed_bare_face": "each element's outermost atom lies at a depth of 0.0 Å for Ag and 0.0 Å for Sr", "bare_work_function_eV": 3.1}, "film": {"formula": "NbN", "space_group": "P-6m2", "lattice_lengths_A": [2.948, 2.948, 2.873], "face": "(10-10)", "cells_in_the_ending": 1, "outer_planes_before_relaxing": "N, Nb at 0.9 Å, N at 2.6 Å", "on_the_relaxed_bare_face": "each element's outermost atom lies at a depth of 0.0 Å for N and 0.6 Å for Nb", "note": "The lattice lengths are the unstrained crystal's, and the bare levels the strained film's.", "bare_work_function_eV": 5.47}, "fit": "6 cells of NbN(10-10) on 2 of SrAg₅(10-10), with [0001] along [1-210], in 51.8 Å² and 96 atoms; the film is strained by +2.9% and −0.9% in the plane and −0.6% along its normal", "values": {"work_of_separation_J_per_m2": 1.81, "shortest_distance_across_A": 2.28, "contact_potential_eV": 2.37}, "standard_errors": {}, "definitions": {"work_of_separation_J_per_m2": "The energy to part the interface into two relaxed slabs, with the film still strained.", "shortest_distance_across_A": "The shortest distance between an atom of the substrate and one of the film.", "contact_potential_eV": "The film's work function less the substrate's, on the bare faces that join."}, "search": ["the learned potential PET-MAD, with D3's dispersion, relaxed 32 placings of 2 pairs of endings, and has a work of separation of 1.93 J/m² for this one", "SrAg₅ ends, before relaxing and in one cell of its face, in SrAg, Ag at 1.6 Å, Ag₂ at 2.5 Å", "NbN ends, before relaxing and in one cell of its face, in N, Nb at 0.9 Å, N at 2.6 Å"], "other_endings": ["in the same DFT with SrAg₅ ending in Ag, Ag₂ at 0.8 Å, Ag at 1.6 Å, which ranks 0.62 J/m² behind: contact potential +1.30 eV and work of separation 1.19 J/m², with a bare work function of 4.17 eV for SrAg₅ and N–Ag nearest across (its joined cell's furthest atom, of Ag, moved 0.40 Å)"], "bonding": "shortest distance across 2.28 Å (N–Ag, the film's atom first); contacts within 1.17 times their covalent radii and 0.7 Å of both atoms' shortest: N–Ag 3.9 per nm² at 2.28 Å, N–Sr 5.8 per nm² at 2.44–2.74 Å, Nb–Sr 3.9 per nm² at 3.35–3.37 Å", "structure": {"cell_A": [[0.0, 5.697, 0.0], [-9.096, 0.0, 0.0], [0.0, 0.0, 40.32]], "symbols": "Ag Ag Ag Ag Sr Ag Ag Ag Ag Ag Sr Ag Ag Ag Ag Ag Sr Ag Ag Ag Ag Ag Sr Ag Ag Ag Ag Ag Sr Ag Ag Ag Ag Ag Sr Ag Nb N Nb N Nb N Nb N Nb N Nb N Nb N Nb N Nb N Nb N Nb N Nb N Nb N Nb N Nb N Nb N Nb N Nb N Nb N Nb N Nb N Nb N Nb N Nb N Nb N Nb N Nb N Nb N Nb N Nb N", "substrate_atoms": 36, "positions_from_the_learned_potential_A": [[-4.55, 0.0, 7.18], [-2.28, 1.39, 7.91], [-2.28, 4.32, 7.91], [-4.55, 2.85, 8.53], [-4.55, 0.0, 10.29], [-2.28, 2.85, 10.29], [-4.55, 2.85, 11.91], [-2.27, 4.27, 12.74], [-2.27, 1.42, 12.74], [-4.55, 5.7, 13.56], [-4.55, 2.85, 15.2], [-2.27, 0.0, 15.2], [-4.55, 5.69, 16.82], [-2.27, 1.42, 17.68], [-2.26, 4.27, 17.68], [-4.55, 2.86, 18.37], [-4.54, 0.01, 20.07], [-2.3, 2.86, 20.16], [-0.0, 0.0, 7.18], [-6.83, 1.39, 7.91], [-6.83, 4.32, 7.91], [-0.0, 2.85, 8.53], [-0.0, 0.0, 10.29], [-6.82, 2.85, 10.29], [0.0, 2.85, 11.91], [-6.82, 4.27, 12.74], [-6.82, 1.42, 12.74], [0.0, 5.7, 13.56], [0.0, 2.85, 15.2], [-6.82, 0.0, 15.2], [-9.09, 0.01, 16.76], [-6.82, 1.41, 17.69], [-6.84, 4.26, 17.67], [-9.09, 2.83, 18.43], [-9.09, 5.67, 19.92], [-6.78, 2.87, 20.16], [-7.58, 4.3, 33.14], [-0.0, 0.03, 32.35], [-0.01, 4.3, 30.65], [-1.52, 0.03, 29.81], [-7.58, 4.3, 28.1], [-9.1, 0.03, 27.27], [-0.0, 4.3, 25.56], [-1.52, 0.03, 24.71], [-1.52, 4.3, 23.0], [-0.0, 0.03, 22.33], [-4.55, 4.3, 33.14], [-6.07, 0.03, 32.35], [-6.07, 4.3, 30.65], [-7.59, 0.03, 29.81], [-4.55, 4.3, 28.1], [-6.06, 0.03, 27.27], [-6.07, 4.3, 25.57], [-7.58, 0.03, 24.71], [-7.58, 4.3, 23.0], [-6.03, 0.03, 22.28], [-1.52, 4.3, 33.14], [-3.04, 0.03, 32.35], [-3.04, 4.3, 30.65], [-4.55, 0.03, 29.81], [-1.52, 4.3, 28.1], [-3.03, 0.03, 27.27], [-3.03, 4.3, 25.57], [-4.55, 0.03, 24.74], [-4.55, 4.3, 23.05], [-3.07, 0.03, 22.28], [-7.58, 1.46, 33.14], [-0.0, 2.88, 32.35], [-0.01, 1.45, 30.65], [-1.52, 2.88, 29.81], [-7.58, 1.45, 28.1], [-9.1, 2.88, 27.27], [-0.0, 1.45, 25.56], [-1.52, 2.87, 24.72], [-1.52, 1.45, 23.0], [-0.0, 2.88, 22.33], [-4.55, 1.46, 33.14], [-6.07, 2.88, 32.35], [-6.07, 1.45, 30.65], [-7.59, 2.88, 29.81], [-4.55, 1.45, 28.1], [-6.06, 2.88, 27.27], [-6.07, 1.45, 25.56], [-7.58, 2.87, 24.72], [-7.58, 1.45, 23.0], [-6.06, 2.88, 22.34], [-1.52, 1.46, 33.14], [-3.04, 2.88, 32.35], [-3.04, 1.45, 30.65], [-4.55, 2.88, 29.81], [-1.52, 1.45, 28.1], [-3.03, 2.88, 27.27], [-3.03, 1.45, 25.56], [-4.55, 2.87, 24.74], [-4.55, 1.45, 23.04], [-3.05, 2.87, 22.34]], "relaxed_positions_A": [[-4.55, 0.0, 7.18], [-2.28, 1.39, 7.91], [-2.28, 4.32, 7.91], [-4.55, 2.85, 8.53], [-4.55, 0.0, 10.29], [-2.28, 2.85, 10.29], [-4.55, 2.85, 11.91], [-2.27, 4.27, 12.74], [-2.27, 1.42, 12.74], [-4.55, 5.7, 13.56], [-4.55, 2.85, 15.2], [-2.27, 0.0, 15.2], [-4.55, 5.69, 16.82], [-2.27, 1.41, 17.72], [-2.26, 4.28, 17.72], [-4.55, 2.86, 18.38], [-4.55, 0.01, 20.01], [-2.36, 2.86, 20.19], [-0.0, 0.0, 7.18], [-6.83, 1.39, 7.91], [-6.83, 4.32, 7.91], [-0.0, 2.85, 8.53], [-0.0, 0.0, 10.29], [-6.82, 2.85, 10.29], [0.0, 2.85, 11.91], [-6.82, 4.27, 12.74], [-6.82, 1.42, 12.74], [0.0, 5.7, 13.56], [0.0, 2.85, 15.2], [-6.82, 0.0, 15.2], [-9.1, 0.01, 16.78], [-6.83, 1.41, 17.72], [-6.84, 4.28, 17.72], [-9.1, 2.83, 18.46], [-9.09, 5.68, 19.92], [-6.74, 2.86, 20.19], [-7.59, 4.3, 33.14], [-0.01, 0.03, 32.34], [-0.01, 4.3, 30.65], [-1.52, 0.03, 29.8], [-7.58, 4.3, 28.1], [-9.1, 0.03, 27.26], [-0.0, 4.3, 25.56], [-1.52, 0.03, 24.72], [-1.52, 4.3, 23.02], [-0.0, 0.03, 22.36], [-4.55, 4.3, 33.14], [-6.07, 0.03, 32.34], [-6.07, 4.3, 30.65], [-7.59, 0.03, 29.8], [-4.55, 4.3, 28.1], [-6.07, 0.03, 27.26], [-6.07, 4.3, 25.57], [-7.58, 0.03, 24.72], [-7.58, 4.3, 23.02], [-6.03, 0.03, 22.32], [-1.52, 4.3, 33.14], [-3.04, 0.03, 32.34], [-3.04, 4.3, 30.65], [-4.55, 0.03, 29.8], [-1.52, 4.3, 28.1], [-3.03, 0.03, 27.26], [-3.03, 4.3, 25.57], [-4.55, 0.03, 24.74], [-4.55, 4.3, 23.05], [-3.07, 0.03, 22.32], [-7.59, 1.45, 33.14], [-0.01, 2.88, 32.34], [-0.01, 1.45, 30.65], [-1.52, 2.88, 29.8], [-7.58, 1.45, 28.1], [-9.1, 2.88, 27.26], [-0.0, 1.45, 25.56], [-1.52, 2.88, 24.72], [-1.52, 1.45, 23.01], [-0.0, 2.88, 22.38], [-4.55, 1.45, 33.14], [-6.07, 2.88, 32.34], [-6.07, 1.45, 30.65], [-7.59, 2.88, 29.8], [-4.55, 1.45, 28.1], [-6.07, 2.88, 27.26], [-6.07, 1.45, 25.57], [-7.58, 2.88, 24.72], [-7.58, 1.45, 23.01], [-6.06, 2.88, 22.36], [-1.52, 1.45, 33.14], [-3.04, 2.88, 32.34], [-3.04, 1.45, 30.65], [-4.55, 2.88, 29.8], [-1.52, 1.45, 28.1], [-3.03, 2.88, 27.26], [-3.03, 1.45, 25.57], [-4.55, 2.87, 24.74], [-4.55, 1.45, 23.05], [-3.04, 2.88, 22.36]], "largest_force_eV_per_A": 0.021}, "run_times": ["structure search with the learned potential PET-MAD and D3 (96 atoms): 182 s on 16 vCPUs (AMD EPYC).", "r²SCAN+rVV10 relaxation of a slab in our DFT code, 5 runs (36 to 96 atoms): 46 to 386 s each on 16 vCPUs (AMD EPYC, Intel Xeon).", "r²SCAN+rVV10 single point of a slab in our DFT code, 5 runs (36 to 96 atoms): 46 to 388 s each on 16 vCPUs (AMD EPYC, Intel Xeon)."]}